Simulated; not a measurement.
{"material": "amorphous In₂O₃", "defect": "O vacancy", "method": "These results are calculated by density functional theory, in the hybrid HSE06 unless a key names another functional. The film is modelled by 6 periodic cells, with no surface, which were chosen from 8 for a low energy and a wide gap. First the learned potential PET-MAD-S 1.6 quenched them from the melt at about 60 K/ps, with springs to keep hot anions from pairing. r²SCAN then aged each by keeping whichever of over 100 local disturbances lowered it, and r²SCAN+rVV10 relaxed it to zero stress. Plain r²SCAN then relaxed its atoms once more. Each site is a random O atom of a cell. The film only relaxes about the defect, and isn't melted or annealed with it. The search can move the defect by a bond or more, and to another place at each charge. Our plane-wave PAW DFT code relaxed each charge at fixed volume and spin, first in r²SCAN (500 eV) from distorted starts and from the neighbouring charges' structures, and then in HSE06 (450 eV) from the best of those, at the k-point (¼, ¼, ¼), with Γ too for the band edges. Spin–orbit coupling and zero-point motion are left out. Charged cells have Kumagai and Oba's correction, and vertical levels that of Gake et al., both in our own code, with the film's dielectric constants from perturbation theory in r²SCAN, at Γ in one to three of its cells. A carrier that is trapped away from the defect gets a point charge of its own, even in a neutral cell. With a distant carrier the correction is rough, and can be off by more than the error stated below.", "known_error": "In our tests, mostly on vacancies, H and main-group guests in oxides and nitrides, a site's thermodynamic level in HSE06 moved by 0.05 eV in VASP at the same structures (root mean square), by 0.2 in a cell four times as large, and by 0.2 with 60% more starts, which moved a mean of six sites by 0.1. Most hardly moved, and a few by 1 eV or more. Those starts moved HSE06's vertical levels by 0.4 eV, and formation energies in both HSE06 and r²SCAN by 0.2, apart from two sites in Si₃N₄. Where we compared them, HSE06's gaps of such cells lay from about 1.5 eV under measured ones (SiO₂ and AlN) to about 1 over (Nb₂O₅), so whether a level near an edge is in a real film's gap isn't settled.", "check_against_measurements": "In HSE06, eleven vertical levels in amorphous oxides were 0.9 eV from measured absorption, photoemission and detrapping energies (root mean square), which misses our bar of 0.6, though an absorption also has the attraction that these leave out. The error in a change was 1.2 eV, against 2.1 for predicting none. HSE06's thermodynamic levels in two silicate glasses failed against redox potentials in melts: under 80% of pairs were in order, and changes were worse than predicting none. A melt compensates each charge and these cells don't, and the errors follow the defect's charge, by about 1 eV for each unit.", "definitions": "A level is the Fermi level at which two relaxed charges are equal in energy, whatever barrier lies between them. A vertical level keeps the atoms of its first charge, and has no attraction between electron and hole. Each method's edges are its own highest filled and lowest empty levels of the same cell with nothing added. They can be tail states, and they and the film's own traps can lie on the miscoordinated atoms that a fast quench leaves. U is the level at which a charge gains an electron less that at which it loses one. It is given only at sites where every carrier is on or beside the defect, so its mean needn't be the difference of the mean levels. A carrier counts as spread if under about half of it lies in a sphere of 15 atoms' volume. So small a cell can't hold a shallow, hydrogen-like state. A state with no unpaired electron is spin-restricted. Each method has its own state of each charge, which is the lowest that it found, except that one with a spread carrier has to be 0.7 eV lower to count, and one with a carrier trapped elsewhere 0.5 eV. Charges that weren't tried can be lower, as the film itself can trap further carriers. A bond is any contact within 0.45 Å of the covalent radii's sum that no third atom bridges at over 80°. But two cations, or two anions, that have two N or O neighbours in common count as bonded only if they share a filled orbital near the gap. Formation energies have the Fermi level at the method's own valence edge, and exchange atoms with O₂ molecules. They leave out what the glass itself gained, where undoing the defect shows a gain. That as first relaxed is of the vacancy where it was made, with no search. An atom's spin or share is that in its Voronoi cell. Where a state lists contacts between the film's cations, two that have an N or O neighbour in common appear only if they share a filled orbital near the gap. A real bond can be missing from that list.", "charges_tried": ["+2", "+1", "0", "−1", "−2"], "site": "6 of 6", "caution": "Some of these results are doubtful; see the notes after them.", "place_angstrom": [0.6, 0.63, 1.64], "bonds_of_the_O_that_was_there_in_r2scan": "In at 2.09, In at 2.10, In at 2.16, In at 2.22 Å", "the_host_cells_atoms_by_number_of_bonds_in_r2scan": {"In": {"4": 2, "5": 14, "6": 26}, "O": {"3": 18, "4": 45}}, "structure_before_relaxing_made_from_the_r2scan_host": {"lattice_angstrom": [[11.259, -0.035, -0.654], [-0.027, 11.028, 0.091], [-0.638, 0.089, 11.024]], "positions_angstrom": {"In1": [0.72, 10.88, 9.2], "In2": [7.15, 8.45, 10.65], "In3": [4.49, 6.58, 10.65], "In4": [0.12, 1.04, 3.7], "In5": [6.17, 4.48, 4.5], "In6": [6.63, -0.08, 4.91], "In7": [7.61, 6.42, 7.94], "In8": [10.41, 7.83, 2.29], "In9": [1.18, 4.99, 9.66], "In10": [8.27, 10.17, 2.39], "In11": [10.81, 8.02, 9.07], "In12": [3.63, 9.6, 10.62], "In13": [7.71, 7.74, 4.87], "In14": [8.23, 2.53, 2.06], "In15": [1.79, 7.67, 4.61], "In16": [1.99, 6.27, 1.59], "In17": [2.97, 4.67, 5.1], "In18": [6.49, 0.82, 10.46], "In19": [0.87, 2.53, 6.79], "In20": [9.32, 2.75, 8.66], "In21": [5.06, 8.12, 2.64], "In22": [4.71, 7.29, 5.83], "In23": [-0.7, 5.95, 6.53], "In24": [1.87, 10.05, 2.02], "In25": [1.62, 2.41, 0.79], "In26": [3.01, 10.61, 6.04], "In27": [4.08, 4.63, 8.11], "In28": [4.63, 3.55, 1.15], "In29": [5.5, 9.62, 8.06], "In30": [9.04, 2.07, 5.19], "In31": [2.17, 7.76, 7.84], "In32": [10.31, 10.77, -0.1], "In33": [6.56, 4.09, 10.12], "In34": [7.63, 5.96, 1.83], "In35": [10.71, 9.65, 5.24], "In36": [3.25, 1.99, 3.69], "In37": [8.71, 10.1, 7.73], "In38": [10.16, 5.12, -0.29], "In39": [6.27, 1.98, 7.12], "In40": [0.11, 4.35, 3.65], "In41": [3.28, 1.84, 8.97], "In42": [5.28, 0.47, 1.94], "O43": [10.8, 5.76, 1.65], "O44": [1.98, 3.65, 8.28], "O45": [2.46, 2.71, 5.44], "O46": [6.4, 7.57, 1.16], "O47": [0.03, 9.66, 11.04], "O48": [4.36, 3.42, 9.99], "O49": [8.71, 8.06, 8.79], "O50": [2.01, 0.73, 7.52], "O51": [0.33, 6.61, 8.25], "O52": [1.97, 5.71, 3.6], "O53": [1.72, 1.25, 10.27], "O54": [8.78, 3.69, 0.42], "O55": [10.75, 9.52, 7.48], "O56": [9.86, 0.67, 8.89], "O57": [3.73, 7.26, 1.06], "O58": [8.85, 0.79, 0.81], "O59": [7.88, 0.71, 6.55], "O60": [6.47, 7.98, 6.83], "O61": [3.58, 1.78, 1.6], "O62": [7.17, 2.28, 9.05], "O63": [5.83, 5.66, 8.89], "O64": [2.01, 9.12, 9.42], "O65": [6.0, 6.63, 4.13], "O66": [10.35, 10.03, 3.13], "O67": [1.29, 2.82, 2.88], "O68": [7.2, 10.22, 9.25], "O69": [0.07, 6.41, 10.91], "O70": [4.99, 0.82, 3.92], "O71": [8.54, 7.45, 2.99], "O72": [7.96, 0.91, 3.56], "O73": [4.39, 3.87, 3.46], "O74": [1.46, 9.16, 6.14], "O75": [-1.11, 3.02, 7.43], "O76": [10.92, 0.86, 5.14], "O77": [4.58, 0.19, 9.49], "O78": [11.7, 4.45, 5.03], "O79": [3.84, 8.84, 7.1], "O80": [8.66, 9.43, 5.66], "O81": [3.89, 9.91, 1.58], "O82": [-0.4, 3.61, 10.58], "O83": [6.63, 9.36, 3.66], "O84": [3.76, 8.4, 4.26], "O85": [5.19, 0.07, 6.49], "O86": [10.0, 2.68, 3.29], "O87": [10.95, 7.44, 4.43], "O88": [6.58, 10.27, 0.96], "O89": [7.65, 4.31, 3.07], "O90": [8.5, 6.41, -0.04], "O91": [9.36, 9.09, 0.81], "O92": [2.63, 6.5, 6.2], "O93": [7.21, 3.11, 5.65], "O94": [1.22, 8.18, 2.58], "O95": [2.67, 4.4, 0.62], "O96": [8.54, 6.17, 6.06], "O97": [4.43, 2.69, 7.41], "O98": [2.13, 0.1, 3.97], "O99": [5.13, 8.39, 9.74], "O100": [6.36, 2.08, 1.05], "O101": [3.0, 6.17, 9.16], "O102": [8.54, 4.75, 8.85], "O103": [4.83, 5.14, 6.11], "O104": [6.05, 4.98, 0.72]}}, "gap_in_hse06_ev": 1.91, "gap_in_r2scan_ev": 0.88, "levels": [{"charges": "+2/+1", "above_valence_edge_in_hse06_ev": null, "below_conduction_edge_in_hse06_ev": null, "notes_on_hse06": ["Here there is no value, as a carrier is spread over the cell at charge +1."]}, {"charges": "+1/0", "above_valence_edge_in_hse06_ev": null, "below_conduction_edge_in_hse06_ev": null, "notes_on_hse06": ["Here there is no value, as a carrier is spread over the cell at charge +1."]}, {"charges": "0/−1", "above_valence_edge_in_hse06_ev": null, "below_conduction_edge_in_hse06_ev": null, "notes_on_hse06": ["Here there is no value, as a carrier is spread over the cell at charge −1."]}, {"charges": "−1/−2", "above_valence_edge_in_hse06_ev": null, "below_conduction_edge_in_hse06_ev": null, "notes_on_hse06": ["Here there is no value, as a carrier is spread over the cell at charge −1 and −2."]}, {"charges": "+2/0", "above_valence_edge_in_hse06_ev": 2.67, "below_conduction_edge_in_hse06_ev": -0.76, "notes_on_hse06": ["Here it lies above the conduction edge, so charge 0 is at best metastable."]}], "vertical_levels": [{"from_charge": "0", "to_charge": "+1", "above_valence_edge_in_hse06_ev": 0.87, "below_conduction_edge_in_hse06_ev": 1.04}], "neutral_formation_energy_as_first_relaxed_in_hse06_ev": 3.37, "states_in_hse06": [{"charge": "+2", "unpaired_electrons": 0, "lowest_of_the_charges_tried_at_fermi_levels": "throughout the gap", "correction_included_in_hse06_ev": 0.11, "O_atoms_that_moved_over_1.2_angstrom_and_may_have_moved_the_defect": 2, "unpaired_electrons_tried_in_either_method": [0], "starts": {"HSE06": 1, "r²SCAN": 7}, "largest_force_ev_per_angstrom": 0.003, "relaxed_positions_of_atoms_that_moved_over_0.15_angstrom": {"In1": [0.4, 11.13, 8.85], "In2": [7.57, 8.3, 10.54], "In3": [4.41, 6.8, 10.63], "In5": [6.42, 4.49, 4.51], "In6": [6.41, -0.06, 4.93], "In7": [7.46, 6.24, 7.73], "In8": [10.44, 7.61, 1.98], "In10": [8.25, 10.16, 2.57], "In12": [3.0, 10.14, 10.55], "In13": [7.67, 7.75, 4.66], "In15": [1.72, 7.46, 4.72], "In16": [2.01, 6.12, 1.68], "In17": [3.36, 4.71, 5.11], "In19": [0.84, 2.69, 6.78], "In21": [5.1, 8.2, 2.48], "In22": [4.7, 7.5, 5.78], "In23": [-0.82, 6.09, 6.53], "In24": [2.26, 9.85, 2.72], "In25": [1.73, 2.24, 0.72], "In26": [2.89, 10.63, 6.14], "In27": [4.11, 4.78, 8.12], "In29": [5.22, 9.73, 8.28], "In30": [9.05, 1.84, 5.24], "In31": [2.16, 7.82, 8.01], "In32": [10.53, 10.79, 0.13], "In34": [7.47, 6.1, 1.87], "In35": [10.68, 9.58, 5.09], "In37": [8.3, 9.66, 7.48], "In38": [10.26, 4.99, -0.23], "In40": [0.28, 4.19, 3.79], "In41": [3.31, 1.97, 8.87], "O43": [11.12, 5.55, 1.66], "O45": [2.29, 2.98, 5.29], "O46": [6.53, 7.72, 0.76], "O47": [0.38, 11.38, 12.76], "O49": [8.57, 7.78, 8.66], "O52": [2.06, 5.57, 3.74], "O53": [1.85, 0.99, 10.19], "O54": [8.86, 3.52, 0.28], "O55": [10.39, 9.58, 7.52], "O56": [10.08, 0.77, 9.26], "O57": [3.82, 7.03, 1.29], "O58": [8.95, 0.66, 0.89], "O59": [7.71, 0.49, 6.55], "O60": [6.45, 8.17, 6.78], "O64": [1.33, 9.21, 9.56], "O65": [6.14, 6.61, 3.73], "O66": [10.38, 10.03, 2.92], "O67": [1.26, 2.64, 2.77], "O68": [7.09, 9.99, 9.29], "O71": [8.54, 7.92, 2.7], "O73": [4.58, 3.84, 3.56], "O75": [-1.08, 2.47, 7.61], "O76": [10.92, 0.7, 5.06], "O77": [4.58, 0.36, 9.53], "O78": [11.27, 4.38, 5.15], "O80": [8.68, 9.34, 5.41], "O83": [6.44, 9.35, 3.74], "O84": [3.64, 8.4, 4.15], "O85": [5.02, 0.15, 6.59], "O87": [10.86, 7.37, 4.3], "O88": [6.69, 10.34, 1.13], "O89": [7.79, 4.39, 2.99], "O90": [8.95, 6.48, 0.41], "O91": [10.27, 8.77, -0.03], "O92": [2.78, 6.46, 6.3], "O96": [8.37, 6.13, 5.87], "O97": [4.44, 2.91, 7.27], "O98": [2.16, 0.19, 4.19], "O99": [4.12, 8.64, 9.67], "O103": [5.17, 5.4, 6.09]}}, {"charge": "+1", "unpaired_electrons": 1, "carriers": "some spread over the cell", "O_atoms_that_moved_over_1.2_angstrom_and_may_have_moved_the_defect": 2, "atoms_with_most_spin": [{"atom": "In2", "spin": 0.02, "from_where_the_vacancy_was_made_angstrom": 5.2, "bonds": "O at 2.08, O at 2.15, O at 2.16, O at 2.19, O at 2.20 Å"}], "other_minima": [{"uncorrected_energy_over_this_in_hse06_ev": 1.11, "unpaired_electrons": 1, "carriers": "on or beside the defect"}], "unpaired_electrons_tried_in_either_method": [1], "starts": {"HSE06": 4, "r²SCAN": 23}, "largest_force_ev_per_angstrom": 0.01, "relaxed_positions_of_atoms_that_moved_over_0.15_angstrom": {"In1": [0.41, 11.12, 8.85], "In2": [7.57, 8.3, 10.55], "In3": [4.42, 6.8, 10.63], "In5": [6.42, 4.49, 4.52], "In6": [6.42, -0.07, 4.94], "In7": [7.45, 6.25, 7.74], "In8": [10.45, 7.61, 1.99], "In10": [8.26, 10.15, 2.57], "In12": [3.01, 10.14, 10.55], "In13": [7.67, 7.75, 4.67], "In15": [1.72, 7.45, 4.72], "In16": [2.01, 6.12, 1.68], "In17": [3.36, 4.71, 5.12], "In19": [0.84, 2.69, 6.78], "In21": [5.1, 8.19, 2.48], "In22": [4.7, 7.5, 5.78], "In23": [-0.82, 6.08, 6.53], "In24": [2.25, 9.85, 2.71], "In25": [1.73, 2.24, 0.72], "In26": [2.89, 10.62, 6.14], "In27": [4.11, 4.78, 8.12], "In29": [5.24, 9.72, 8.28], "In30": [9.05, 1.84, 5.24], "In31": [2.16, 7.82, 8.0], "In32": [10.53, 10.79, 0.12], "In34": [7.47, 6.1, 1.88], "In35": [10.68, 9.58, 5.1], "In37": [8.31, 9.67, 7.48], "In38": [10.26, 4.99, -0.23], "In40": [0.28, 4.19, 3.79], "In41": [3.31, 1.96, 8.87], "O43": [11.12, 5.54, 1.67], "O45": [2.28, 2.97, 5.29], "O46": [6.53, 7.71, 0.78], "O47": [0.37, 11.38, 12.75], "O49": [8.57, 7.78, 8.66], "O52": [2.07, 5.57, 3.74], "O53": [1.85, 0.98, 10.19], "O54": [8.86, 3.52, 0.29], "O55": [10.4, 9.57, 7.51], "O56": [10.07, 0.76, 9.24], "O57": [3.82, 7.02, 1.29], "O58": [8.96, 0.66, 0.89], "O59": [7.72, 0.5, 6.55], "O60": [6.45, 8.17, 6.79], "O63": [5.82, 5.8, 8.97], "O64": [1.34, 9.2, 9.57], "O65": [6.13, 6.61, 3.73], "O66": [10.38, 10.03, 2.93], "O67": [1.26, 2.63, 2.77], "O68": [7.1, 10.0, 9.3], "O71": [8.54, 7.92, 2.71], "O73": [4.58, 3.83, 3.56], "O75": [-1.09, 2.51, 7.6], "O76": [10.92, 0.71, 5.07], "O77": [4.59, 0.36, 9.53], "O78": [11.29, 4.38, 5.15], "O80": [8.67, 9.34, 5.42], "O83": [6.44, 9.35, 3.74], "O84": [3.64, 8.4, 4.15], "O85": [5.03, 0.15, 6.59], "O87": [10.86, 7.36, 4.3], "O88": [6.7, 10.34, 1.13], "O89": [7.8, 4.39, 2.99], "O90": [8.94, 6.48, 0.42], "O91": [10.27, 8.77, -0.02], "O92": [2.78, 6.45, 6.31], "O96": [8.37, 6.13, 5.86], "O97": [4.43, 2.91, 7.27], "O98": [2.16, 0.19, 4.19], "O99": [4.14, 8.64, 9.68], "O103": [5.17, 5.4, 6.09]}}, {"charge": "0", "unpaired_electrons": 0, "carriers": "on or beside the defect", "other_minima": [{"uncorrected_energy_over_this_in_hse06_ev": -0.4, "unpaired_electrons": 0, "carriers": "some spread over the cell"}, {"uncorrected_energy_over_this_in_hse06_ev": 0.19, "unpaired_electrons": 2, "carriers": "some away from the defect"}, {"uncorrected_energy_over_this_in_hse06_ev": 0.62, "unpaired_electrons": 2, "carriers": "some away from the defect"}], "unpaired_electrons_tried_in_either_method": [0, 2], "starts": {"HSE06": 5, "r²SCAN": 32}, "largest_force_ev_per_angstrom": 0.017, "relaxed_positions_of_atoms_that_moved_over_0.15_angstrom": {"In32": [10.49, 10.83, 0.08], "O45": [2.33, 2.81, 5.31], "O67": [1.14, 2.6, 2.72], "O78": [11.55, 4.43, 5.03]}}, {"charge": "−1", "unpaired_electrons": 1, "carriers": "some spread over the cell", "atoms_with_most_spin": [{"atom": "In26", "spin": 0.03, "from_where_the_vacancy_was_made_angstrom": 5.1, "bonds": "O at 2.12, O at 2.18, O at 2.21, O at 2.21, O at 2.29 Å"}], "unpaired_electrons_tried_in_either_method": [1], "starts": {"HSE06": 1, "r²SCAN": 28}, "largest_force_ev_per_angstrom": 0.007, "relaxed_positions_of_atoms_that_moved_over_0.15_angstrom": {"In32": [10.51, 10.83, 0.09], "O45": [2.33, 2.8, 5.31], "O67": [1.14, 2.6, 2.72]}}, {"charge": "−2", "unpaired_electrons": 0, "carriers": "some spread over the cell", "shortest_new_or_shortened_unbridged_contacts_between_the_films_cations": ["In24–In32 at 2.92 Å"], "unpaired_electrons_tried_in_either_method": [0], "starts": {"HSE06": 1, "r²SCAN": 16}, "largest_force_ev_per_angstrom": 0.021, "relaxed_positions_of_atoms_that_moved_over_0.15_angstrom": {"In32": [10.52, 10.84, 0.1], "O45": [2.33, 2.79, 5.32], "O67": [1.14, 2.6, 2.72]}}], "notes_on_the_results": {"caution": ["This cell began to crystallise in the search, at one charge or more, by the strength of its Bragg reflections. So its levels and bonds needn't be an amorphous film's, and its searched states are given no formation energy."]}}